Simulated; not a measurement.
{"formula": "CaCr2Al20", "space_group": "Fd-3m", "property": "surface energy and work function", "of": {"face": "(1 1 0)", "terminations": ["3 Al (out of 5 Al), with CrAl at 1.18 Å beneath it as cut", "2 Al, with 2 Al (out of 5 Al) at 0.97 Å and CaCrAl5 at 2.36 Å beneath it as cut"]}, "method": {"name": "r²SCAN on a slab", "program": "dft", "known_error": "In our r²SCAN tests on four faces of Fe and Ni, work functions were 0.25 to 1.0 eV too low, and Fe's mean surface energy matched measurement; other magnets' are untested."}, "notes": ["The slab was started in the crystal's magnetic order, and no other was tried at the face.", "The surface stress is rough: in our test on one face of a metal, it went from 0.8 to 1.9 N/m with the mesh and the thickness.", "The moments are sizes, for each element's outermost atoms, however deep those lie. Each is within a sphere whose radius is about 0.4 of its atom's shortest bond, so a change in that bond at the face changes the value by that alone.", "The cut isn't flat, but goes round some atoms.", "The cut breaks 41.0 Al–Al (2.70 to 3.08 Å), 10.9 Ca–Al (3.11 to 3.20 Å) and 4.1 Cr–Al (2.55 Å) bonds per nm², for the two new faces together.", "The slab's two sides differ, so its energy and stress are their means, and any pair of numbers is in the order of the terminations.", "The slab is bare and stoichiometric. A learned potential (PET-OMat) chose its cut and starting positions, from which r²SCAN relaxed it, with its middle held. A reconstruction may have been missed, and no other thickness was tried.", "The remaining notes are on the crystal's structure and ground state.", "r²SCAN puts the magnetic metals Cr, Fe and Co too low in energy beside many of their compounds, so one that has been made can seem unstable, most of all where that element is among its competing phases.", "r²SCAN can give a metal moments that are too large, or that the real one lacks, and can choose the wrong order."], "structure": {"origin_choice": 2, "cell": {"a": 14.382}, "sites": [["Ca", "8a", 0.125, 0.125, 0.125], ["Cr", "16d", 0.5, 0.5, 0.5], ["Al", "16c", 0, 0, 0], ["Al", "48f", 0.4884, 0.125, 0.125], ["Al", "96g", 0.0584, 0.0584, 0.3262]], "relaxed_in": "r²SCAN", "starting_structure": "a calculated one from the Materials Project", "slab": {"atoms": 138, "thickness_A": 15.3, "surface_cell": {"a": 10.17, "b": 14.38, "gamma": 90.0}}}, "values": {"mean_surface_energy_J_per_m2": 1.13, "work_function_eV": [4.35, 4.1], "mean_tensile_surface_stress_averaged_over_directions_N_per_m": 2.1, "outer_atoms_move_out_from_slab_middle_A": [{"Al": {"least": -0.14, "greatest": -0.02}}, {"Al": -0.04}], "moment_within_spheres_of_topmost_atoms_μB": [{"Cr": 2.93}, {"Cr": 1.04}], "their_moment_within_spheres_in_the_crystal_μB": [{"Cr": 1.71}, {"Cr": 1.71}]}, "ground_state": {"method": "r²SCAN", "program": "dft", "energy_above_hull_meV_per_atom": 6, "magnetic_order": "ferromagnetic"}, "notes_on_the_results": {"notes": ["Another cut of this face gives 1.16 J/m², as the mean of its two sides.", "Another cut of this face gives 1.16 J/m²."]}, "run_times": {"this_property": ["The learned potential PET-OMat, first guess at the structure, which DFT may not use (46 atoms): 10 s on 4 vCPUs (AMD EPYC).", "The learned potential PET-OMat, screening and relaxations of candidate slabs, 5 runs: from 8 s (at most 96 atoms) to 3.4 min (at most 200 atoms, 5 faces) on 16 vCPUs, summing to 8.2 min.", "r²SCAN relaxation in a fixed cell, 7 runs (spin-polarised, cell with vacuum): from 1.7 min (92 atoms, 16 k-points, 4 steps) to 9.0 min (138 atoms, 12 k-points, 5 steps) on 16 vCPUs (AMD EPYC), summing to 28 min.", "r²SCAN single point, 9 runs (spin-polarised): from 2.2 min (92 atoms, 36 k-points, cell with vacuum) to 11 min (138 atoms, 24 k-points, cell with vacuum) on 16 vCPUs (AMD EPYC), summing to 38 min.", "r²SCAN single point (138 atoms, 24 k-points, spin-polarised, cell with vacuum): 5.8 min on 32 vCPUs (AMD EPYC).", "Together these used 23 vCPU-hours.", "These runs were for 7 cuts of its faces together."]}}